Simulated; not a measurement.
{"series": "dissociative adsorption, as the crystal changes (reaction: AsH₃(g) → AsH₂* + H*; face: (001)-2×1; cover of the other sites: none; site: the two atoms of one dimer; strain: strained by −1.5% in its plane)", "what_changes": "the crystal", "about": "These values are gathered from the members' own records, and the series may have further members that aren't given here. A pair of members is compared in the methods that have both. The methods disagree on it if two put it in opposite orders, each by more than any stated margin, and it's otherwise too close to tell if one is within that margin. Signs are counted likewise. A percentage is null where the mean size is within the margin. Agreement between methods doesn't show that they're right.", "quantities": [{"quantity": "the barrier from the lowest earlier minimum on the surface to the saddle, in eV", "methods_and_checks": ["Plane-wave PAW DFT on slabs in the DFT code, with no zero-point terms. A learned potential proposed the structures, r²SCAN+rVV10 converged them, and any other method is a single point on those. This sort of step missed our check against measurements. Against 3 measured activation energies of hydrides' and HCl's sticking on Si(001) and Ge(001), with zero-point terms added and the lowest of our mechanisms for each, r²SCAN+rVV10 was off by 0.33 eV on average (98% of their mean size), and too low in each. On the same structures the error was 0.26 eV (77%) in HSE06-D3(BJ), 0.21 eV (62%) in rev-vdW-DF2, 0.19 eV (57%) in RPBE. An apparent activation energy of sticking is only a rough measure of the saddle's energy from the gas. RPBE has no dispersion term, so can put a state that dispersion binds, as it does a large adsorbed molecule, far too high. The methods' agreement is therefore also counted without it."], "members": [{"member": "Ge, at the two atoms of one dimer (bare Ge and bare Ge)", "r²SCAN+rVV10": 0.73, "HSE06-D3(BJ)": 0.84, "rev-vdW-DF2": 0.76, "RPBE": 0.75}, {"member": "Si, at the two atoms of one dimer (bare Si and bare Si)", "r²SCAN+rVV10": 0.61, "HSE06-D3(BJ)": 0.69, "rev-vdW-DF2": 0.58, "RPBE": 0.55}], "agreement": {"margin": 0.03, "all methods but RPBE": {"on_each_member's_sign": {"agree": 2, "disagree": 0}, "on_each_pair's_order": {"agree": 1, "disagree": 0}}, "all methods": {"on_each_member's_sign": {"agree": 2, "disagree": 0}, "on_each_pair's_order": {"agree": 1, "disagree": 0}}, "HSE06-D3(BJ) against r²SCAN+rVV10": {"on_each_member's_sign": {"agree": 2, "disagree": 0}, "on_each_pair's_order": {"agree": 1, "disagree": 0}, "mean_difference": 0.095, "mean_absolute_difference_as_percent_of_the_mean_size": 14.2, "mean_absolute_difference_in_changes_between_members_as_percent_of_their_mean_size": 25.0}, "rev-vdW-DF2 against r²SCAN+rVV10": {"on_each_member's_sign": {"agree": 2, "disagree": 0}, "on_each_pair's_order": {"agree": 1, "disagree": 0}, "mean_difference": 0.0, "mean_absolute_difference_as_percent_of_the_mean_size": 4.5, "mean_absolute_difference_in_changes_between_members_as_percent_of_their_mean_size": 50.0}, "RPBE against r²SCAN+rVV10": {"on_each_member's_sign": {"agree": 2, "disagree": 0}, "on_each_pair's_order": {"agree": 1, "disagree": 0}, "mean_difference": -0.02, "mean_absolute_difference_as_percent_of_the_mean_size": 6.0, "mean_absolute_difference_in_changes_between_members_as_percent_of_their_mean_size": 66.7}}}, {"quantity": "the largest rise on the whole way from the reactants to the products, any desorption included, in eV", "methods_and_checks": ["Plane-wave PAW DFT on slabs in the DFT code, with no zero-point terms. A learned potential proposed the structures, r²SCAN+rVV10 converged them, and any other method is a single point on those. This sort of step missed our check against measurements. Against 3 measured activation energies of hydrides' and HCl's sticking on Si(001) and Ge(001), with zero-point terms added and the lowest of our mechanisms for each, r²SCAN+rVV10 was off by 0.33 eV on average (98% of their mean size), and too low in each. On the same structures the error was 0.26 eV (77%) in HSE06-D3(BJ), 0.21 eV (62%) in rev-vdW-DF2, 0.19 eV (57%) in RPBE. An apparent activation energy of sticking is only a rough measure of the saddle's energy from the gas. RPBE has no dispersion term, so can put a state that dispersion binds, as it does a large adsorbed molecule, far too high. The methods' agreement is therefore also counted without it."], "members": [{"member": "Ge, at the two atoms of one dimer (bare Ge and bare Ge)", "r²SCAN+rVV10": 0.73, "HSE06-D3(BJ)": 0.84, "rev-vdW-DF2": 0.76, "RPBE": 0.75}, {"member": "Si, at the two atoms of one dimer (bare Si and bare Si)", "r²SCAN+rVV10": 0.61, "HSE06-D3(BJ)": 0.69, "rev-vdW-DF2": 0.58, "RPBE": 0.55}], "agreement": {"margin": 0.03, "all methods but RPBE": {"on_each_member's_sign": {"agree": 2, "disagree": 0}, "on_each_pair's_order": {"agree": 1, "disagree": 0}}, "all methods": {"on_each_member's_sign": {"agree": 2, "disagree": 0}, "on_each_pair's_order": {"agree": 1, "disagree": 0}}, "HSE06-D3(BJ) against r²SCAN+rVV10": {"on_each_member's_sign": {"agree": 2, "disagree": 0}, "on_each_pair's_order": {"agree": 1, "disagree": 0}, "mean_difference": 0.095, "mean_absolute_difference_as_percent_of_the_mean_size": 14.2, "mean_absolute_difference_in_changes_between_members_as_percent_of_their_mean_size": 25.0}, "rev-vdW-DF2 against r²SCAN+rVV10": {"on_each_member's_sign": {"agree": 2, "disagree": 0}, "on_each_pair's_order": {"agree": 1, "disagree": 0}, "mean_difference": 0.0, "mean_absolute_difference_as_percent_of_the_mean_size": 4.5, "mean_absolute_difference_in_changes_between_members_as_percent_of_their_mean_size": 50.0}, "RPBE against r²SCAN+rVV10": {"on_each_member's_sign": {"agree": 2, "disagree": 0}, "on_each_pair's_order": {"agree": 1, "disagree": 0}, "mean_difference": -0.02, "mean_absolute_difference_as_percent_of_the_mean_size": 6.0, "mean_absolute_difference_in_changes_between_members_as_percent_of_their_mean_size": 66.7}}}, {"quantity": "the saddle's energy from the gas, in eV", "methods_and_checks": ["Plane-wave PAW DFT on slabs in the DFT code, with no zero-point terms. A learned potential proposed the structures, r²SCAN+rVV10 converged them, and any other method is a single point on those. This sort of step missed our check against measurements. Against 3 measured activation energies of hydrides' and HCl's sticking on Si(001) and Ge(001), with zero-point terms added and the lowest of our mechanisms for each, r²SCAN+rVV10 was off by 0.33 eV on average (98% of their mean size), and too low in each. On the same structures the error was 0.26 eV (77%) in HSE06-D3(BJ), 0.21 eV (62%) in rev-vdW-DF2, 0.19 eV (57%) in RPBE. An apparent activation energy of sticking is only a rough measure of the saddle's energy from the gas. RPBE has no dispersion term, so can put a state that dispersion binds, as it does a large adsorbed molecule, far too high. The methods' agreement is therefore also counted without it."], "members": [{"member": "Ge, at the two atoms of one dimer (bare Ge and bare Ge)", "r²SCAN+rVV10": -0.09, "HSE06-D3(BJ)": -0.15, "rev-vdW-DF2": 0.14, "RPBE": 0.56}, {"member": "Si, at the two atoms of one dimer (bare Si and bare Si)", "r²SCAN+rVV10": -0.41, "HSE06-D3(BJ)": -0.53, "rev-vdW-DF2": -0.28, "RPBE": 0.14}], "agreement": {"margin": 0.03, "all methods but RPBE": {"on_each_member's_sign": {"agree": 1, "disagree": 1}, "on_each_pair's_order": {"agree": 1, "disagree": 0}}, "all methods": {"on_each_member's_sign": {"agree": 0, "disagree": 2}, "on_each_pair's_order": {"agree": 1, "disagree": 0}}, "HSE06-D3(BJ) against r²SCAN+rVV10": {"on_each_member's_sign": {"agree": 2, "disagree": 0}, "on_each_pair's_order": {"agree": 1, "disagree": 0}, "mean_difference": -0.09, "mean_absolute_difference_as_percent_of_the_mean_size": 36.0, "mean_absolute_difference_in_changes_between_members_as_percent_of_their_mean_size": 18.8}, "rev-vdW-DF2 against r²SCAN+rVV10": {"on_each_member's_sign": {"agree": 1, "disagree": 1}, "on_each_pair's_order": {"agree": 1, "disagree": 0}, "mean_difference": 0.18, "mean_absolute_difference_as_percent_of_the_mean_size": 72.0, "mean_absolute_difference_in_changes_between_members_as_percent_of_their_mean_size": 31.3}, "RPBE against r²SCAN+rVV10": {"on_each_member's_sign": {"agree": 0, "disagree": 2}, "on_each_pair's_order": {"agree": 1, "disagree": 0}, "mean_difference": 0.6, "mean_absolute_difference_as_percent_of_the_mean_size": 240.0, "mean_absolute_difference_in_changes_between_members_as_percent_of_their_mean_size": 31.2}}}, {"quantity": "the adsorption energy, in eV", "methods_and_checks": ["Plane-wave PAW DFT on slabs in the DFT code, with no zero-point terms. A learned potential proposed the structures, r²SCAN+rVV10 converged them, and any other method is a single point on those. This sort of step missed our check against measurements. Against 3 measured activation energies of hydrides' and HCl's sticking on Si(001) and Ge(001), with zero-point terms added and the lowest of our mechanisms for each, r²SCAN+rVV10 was off by 0.33 eV on average (98% of their mean size), and too low in each. On the same structures the error was 0.26 eV (77%) in HSE06-D3(BJ), 0.21 eV (62%) in rev-vdW-DF2, 0.19 eV (57%) in RPBE. An apparent activation energy of sticking is only a rough measure of the saddle's energy from the gas. RPBE has no dispersion term, so can put a state that dispersion binds, as it does a large adsorbed molecule, far too high. The methods' agreement is therefore also counted without it."], "members": [{"member": "Ge, at the two atoms of one dimer (bare Ge and bare Ge)", "r²SCAN+rVV10": -0.82, "HSE06-D3(BJ)": -0.99, "rev-vdW-DF2": -0.62, "RPBE": -0.18}, {"member": "Si, at the two atoms of one dimer (bare Si and bare Si)", "r²SCAN+rVV10": -1.01, "HSE06-D3(BJ)": -1.23, "rev-vdW-DF2": -0.86, "RPBE": -0.41}], "agreement": {"margin": 0.03, "all methods but RPBE": {"on_each_member's_sign": {"agree": 2, "disagree": 0}, "on_each_pair's_order": {"agree": 1, "disagree": 0}}, "all methods": {"on_each_member's_sign": {"agree": 2, "disagree": 0}, "on_each_pair's_order": {"agree": 1, "disagree": 0}}, "HSE06-D3(BJ) against r²SCAN+rVV10": {"on_each_member's_sign": {"agree": 2, "disagree": 0}, "on_each_pair's_order": {"agree": 1, "disagree": 0}, "mean_difference": -0.195, "mean_absolute_difference_as_percent_of_the_mean_size": 21.3, "mean_absolute_difference_in_changes_between_members_as_percent_of_their_mean_size": 26.3}, "rev-vdW-DF2 against r²SCAN+rVV10": {"on_each_member's_sign": {"agree": 2, "disagree": 0}, "on_each_pair's_order": {"agree": 1, "disagree": 0}, "mean_difference": 0.175, "mean_absolute_difference_as_percent_of_the_mean_size": 19.1, "mean_absolute_difference_in_changes_between_members_as_percent_of_their_mean_size": 26.3}, "RPBE against r²SCAN+rVV10": {"on_each_member's_sign": {"agree": 2, "disagree": 0}, "on_each_pair's_order": {"agree": 1, "disagree": 0}, "mean_difference": 0.62, "mean_absolute_difference_as_percent_of_the_mean_size": 67.8, "mean_absolute_difference_in_changes_between_members_as_percent_of_their_mean_size": 21.1}}}, {"quantity": "the reaction energy, in eV", "methods_and_checks": ["Plane-wave PAW DFT on slabs in the DFT code, with no zero-point terms. A learned potential proposed the structures, r²SCAN+rVV10 converged them, and any other method is a single point on those. This sort of step missed our check against measurements. Against 3 measured activation energies of hydrides' and HCl's sticking on Si(001) and Ge(001), with zero-point terms added and the lowest of our mechanisms for each, r²SCAN+rVV10 was off by 0.33 eV on average (98% of their mean size), and too low in each. On the same structures the error was 0.26 eV (77%) in HSE06-D3(BJ), 0.21 eV (62%) in rev-vdW-DF2, 0.19 eV (57%) in RPBE. An apparent activation energy of sticking is only a rough measure of the saddle's energy from the gas. RPBE has no dispersion term, so can put a state that dispersion binds, as it does a large adsorbed molecule, far too high. The methods' agreement is therefore also counted without it."], "members": [{"member": "Ge, at the two atoms of one dimer (bare Ge and bare Ge)", "r²SCAN+rVV10": -1.75, "HSE06-D3(BJ)": -1.83, "rev-vdW-DF2": -1.37, "RPBE": -0.97}, {"member": "Si, at the two atoms of one dimer (bare Si and bare Si)", "r²SCAN+rVV10": -2.49, "HSE06-D3(BJ)": -2.58, "rev-vdW-DF2": -2.25, "RPBE": -1.82}], "agreement": {"margin": 0.03, "all methods but RPBE": {"on_each_member's_sign": {"agree": 2, "disagree": 0}, "on_each_pair's_order": {"agree": 1, "disagree": 0}}, "all methods": {"on_each_member's_sign": {"agree": 2, "disagree": 0}, "on_each_pair's_order": {"agree": 1, "disagree": 0}}, "HSE06-D3(BJ) against r²SCAN+rVV10": {"on_each_member's_sign": {"agree": 2, "disagree": 0}, "on_each_pair's_order": {"agree": 1, "disagree": 0}, "mean_difference": -0.085, "mean_absolute_difference_as_percent_of_the_mean_size": 4.0, "mean_absolute_difference_in_changes_between_members_as_percent_of_their_mean_size": 1.4}, "rev-vdW-DF2 against r²SCAN+rVV10": {"on_each_member's_sign": {"agree": 2, "disagree": 0}, "on_each_pair's_order": {"agree": 1, "disagree": 0}, "mean_difference": 0.31, "mean_absolute_difference_as_percent_of_the_mean_size": 14.6, "mean_absolute_difference_in_changes_between_members_as_percent_of_their_mean_size": 18.9}, "RPBE against r²SCAN+rVV10": {"on_each_member's_sign": {"agree": 2, "disagree": 0}, "on_each_pair's_order": {"agree": 1, "disagree": 0}, "mean_difference": 0.725, "mean_absolute_difference_as_percent_of_the_mean_size": 34.2, "mean_absolute_difference_in_changes_between_members_as_percent_of_their_mean_size": 14.9}}}]}